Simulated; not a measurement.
{"formula": "K2PtCl4", "space_group": "P4/mmm", "property": "barrier to an ion's migration", "of": {"ion": "K", "charge": 1, "mechanism": "vacancy", "path": "the easiest that leads in all three directions"}, "method": {"name": "r²SCAN+rVV10 in a supercell, on paths from nudged elastic bands in the learned potential PET-MAD", "program": "The DFT code, with UPET 0.3.1 and ASE 3.30 for the paths", "known_error": ""}, "notes": ["The barrier is the least energy, above the lowest form of one isolated vacancy, at which the hops that were found join into one network in three directions. The energy to make the vacancy, its binding to other defects, and zero-point motion are left out.", "The supercell has 56 atoms and repeats every 12.7 Å, with the crystal's lattice held. The vacancy is made by removing K⁺, against a uniform background charge, so no polaron goes with it.", "The potential's own figures, the neighbours at the saddle and the size corrections come from structures that the learned potential PET-MAD relaxed and DFT didn't. The potential was trained on r²SCAN, and has no notion of charge.", "Each energy has its own size correction, for the strain between the defect and its periodic copies, which the potential finds in a cell of 224 atoms.", "The search follows a limited number of forms and hops, and can miss a lower path.", "Fixed settings of the search for hops, unless a run says otherwise: BFGS relaxes the defect's forms to 0.015 eV/Å or for 150 steps, whichever comes first. Each hop is first relaxed halfway along, in up to 5 of the roomiest ways past the atoms in between. Only hops that may bear on a barrier, and a few more, get a band, by one of those ways. Another way gets one only if its middle lies below that band's top, so a lower way can be missed. A band starts with 5 to 9 images between its ends, and has springs of 1 eV/Å² and the improved tangent. FIRE moves it to 0.3 eV/Å or for 25 steps, and then, with its top image climbing and looser limits for the others, to 0.04 eV/Å or for 80 steps. A band that passes a resting place is split there. A top image that hasn't settled is then moved on its own, by BFGS. A hop is given up if its ends relax to other places, if over 0.12 eV/Å is left on its top image, or if an atom jumps over 2.2 Å between images. In a larger cell BFGS relaxes each form and saddle to 0.01 eV/Å or for 110 steps, with a saddle kept from moving along its unstable mode, or along its band if none is found. It counts as lost there if its fastest atom's distance to one of its 4 nearest neighbours changes by over 0.3 Å. Any band still running 120 minutes into the search is stopped, and so is any relaxation at 180 minutes.", "Fixed settings of the denser bands in PET-MAD: up to 12 hops that still have no saddle, and may decide the easiest path or the barrier that was asked for, get such bands from two starts, and keep the lower. Those have 7 to 35 images between their ends, whatever number the run has set, and springs of 5 eV/Å². FIRE moves them whole for up to 250 steps, and only then do their top images climb, by BFGS. They are given up 220 minutes into the search, and in this potential the search's other two limits on time are 180 minutes longer than usual.", "Fixed settings of DFT's correction of a hop: it takes up to 10 quasi-Newton steps, which start from the potential's force constants and move no atom over 0.2 Å. They end once the next is predicted to change the energy by under 0.02 eV, or 0.06 after the last that is allowed, and that change is added. A saddle whose first forces reach 0.15 eV/Å (rms) is also tested by a step off it, if any step is left.", "The values leave out spin–orbit coupling.", "The remaining notes are on the crystal's structure and ground state.", "In our tests on compounds of Rh, Ir, Pd, Pt or Au with oxygen or a halogen, the gap in r²SCAN+rVV10 was typically 30 to 50% narrower than HSE06's, which may itself be too wide.", "With spin–orbit coupling a gap in r²SCAN+rVV10 is usually too narrow, so it needn't be nearer the real one than the gap without."], "caution": "Some of these results are doubtful; see the notes after them.", "structure": {"cell": {"a": 6.958, "c": 4.045}, "sites": [["K", "2e", 0, 0.5, 0.5], ["Pt", "1a", 0, 0, 0], ["Cl", "4j", 0.2351, 0.2351, 0]], "relaxed_in": "r²SCAN+rVV10", "starting_structure": "a measured one from the Crystallography Open Database"}, "values": {"barrier_in_all_three_directions_eV": 0.82, "hops_calculated_in_DFT": [{"between": "two K sites", "length_Å": 4.04, "direction": "along c", "saddle_above_the_lowest_form_eV": 0.82}], "neighbours_of_the_moving_ion": {"at_the_limiting_saddle": "4 Cl at 2.82 Å and 2 Pt at 3.74 Å", "nearest_other_atom_there": "Cl at 4.65 Å", "nearest_Cl_there_had_they_not_moved": "2.46 Å", "nearest_Cl_when_it_is_on_its_lattice_site": "8 at 3.19 Å"}, "size_correction_in_the_barrier_eV": -0.11, "by_the_learned_potential_alone": {"barrier_in_all_three_directions_eV": 0.84, "energies_along_the_limiting_hop_without_size_correction_eV": [0.0, 0.15, 0.51, 0.84, 0.95, 0.8, 0.47, 0.13, 0.0], "limiting_hop_bows_by_Å": 0.0}}, "ground_state": {"method": "r²SCAN+rVV10", "program": "dft", "energy_above_hull_meV_per_atom": 16, "magnetic_order": "none"}, "notes_on_the_results": {"notes": ["For the vacancy and the saddle, DFT's energy is that of a structure which the potential relaxed and DFT didn't, since DFT's forces on it were already small. The path also needs 1 other kind of hop, with a lower saddle, which this calculation left to the potential.", "On the potential's vacancy and saddle, r²SCAN+rVV10 found forces of 0.07 eV/Å (rms), for which the change from relaxing, under 0.02 eV, was only estimated.", "Of 2 candidate hops, the potential has a finished band for each. With no correction for the cell's size, it has the limiting hop's top at 0.95 eV. The lowest hop that this calculation left to the potential is one of 4.92 Å along ⟨110⟩, with its top at 0.58 eV.", "The easiest path, which crosses the crystal in the ab plane, takes 0.58 eV, by a calculation that rests partly on structures which only the potential relaxed.", "To the potential this lattice is squeezed, with a mean pressure of 0.5 GPa, which can shift its own values.", "In the supercell the potential has 0.58 eV for the saddle that limits its own easiest path, and on the same structures, with no atom moved, a second potential, PET-OMat, has 0.52 eV."]}, "run_times": {"this_property": ["The learned potential PET-MAD, relaxations and nudged elastic bands for a vacancy's hops, then single points of the smaller cell in PET-OMat (55 atoms, at least 2 paths, minima and saddles relaxed again with 223 atoms): 1.9 min on 16 vCPUs (AMD EPYC).", "The learned potential PET-MAD, finite-difference Hessian to precondition DFT's steps, 2 runs (55 atoms): 45 to 53 s each on 4 vCPUs (AMD EPYC).", "r²SCAN+rVV10 single point, 2 runs (55 atoms, 1 k-point, charged cell): 28 to 29 s each on 4 vCPUs.", "Together these used 41 vCPU-minutes."]}}